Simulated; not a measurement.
{"formula": "Ba2CaRh", "space_group": "Immm", "property": "magnetic ground state among collinear orders", "method": {"name": "r²SCAN+rVV10", "program": "dft", "known_error": "On metals with no moment on V to Ni or in an f shell in our tests, it told rightly whether a magnet has a net moment or is an antiferromagnet in 4 of 7, gave moments to 7 of 18 that have no magnetic order, and made weak magnets' moments several times too large. Its competing phases and elements may have used one too. Put on one zero, their energies agreed within 0.13 meV per atom in nine of ten, but about one magnetic run in fifty ended in another state."}, "notes": ["The polarisation is averaged over about 0.1 eV.", "This is the lowest state found from two collinear starts."], "caution": "Some of these results are doubtful; see the notes after them.", "values": {"magnetic_order": "ferromagnetic", "kind_of_order_is_decided_in_this_method": false, "net_moment_μB_per_formula_unit": 0.26, "magnetisation_T": 0.018, "spin_polarisation_at_fermi_level_percent": 10}, "structure": {"cell": {"a": 4.491, "b": 5.701, "c": 13.022}, "sites": [["Ba", "4i", 0, 0, 0.347], ["Ca", "2a", 0, 0, 0], ["Rh", "2d", 0.5, 0, 0.5]], "relaxed_in": "r²SCAN+rVV10", "starting_structure": "a calculated one from the Alexandria database"}, "ground_state": {"method": "r²SCAN+rVV10", "program": "dft", "energy_above_hull_meV_per_atom": 24}, "notes_on_the_results": {"notes": ["The magnetic order is undecided, since no order with opposed spins was tried. The values are for parallel spins. The moment lies between the atoms. DFT often gives a metal weak moments that the real one lacks, so this one's may not be real."]}}